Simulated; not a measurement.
{"series": "Core levels after adsorption of compounds of Ti on α-cristobalite SiO₂(101) with 4.9 single silanols per nm²", "what_changes": "the ligands", "about": "These values are gathered from the members' own records, and the series may have further members that aren't given here. A pair of members is compared in the methods that have both. The methods disagree on it if two put it in opposite orders, each by more than any stated margin, and it's otherwise too close to tell if one is within that margin. Signs are counted likewise. A percentage is null where the mean size is within the margin. Agreement between methods doesn't show that they're right.", "quantities": [{"quantity": "Ti 2p3/2 binding energy from the clean face's vacuum level, in eV", "methods_and_checks": ["Plane-wave PAW DFT in VASP 6.6.1, as the difference of total energies with and without a core hole, corrected on a surface for the hole's periodic images. Each functional takes the same structure, which r²SCAN+rVV10 in our DFT code relaxed, mostly from a learned potential's proposal. Each element's binding energies are tied to one measured line, so the functionals' agreement on their size shows little, and it's their changes between members that test them. The runs have a frozen core, and on our test molecules r²SCAN's 2p shifts of Al, Si, P and S were on average 6 to 7% larger than all-electron PySCF's, by up to 0.6 eV, and some metals' were off by as large a share or more. A small shift whose initial- and final-state parts nearly cancel can be off by a larger one. A member with unlike atoms of an element gives the sort that its note names. Unless the quantity names an element, that atom can be of another element from one member to the next, as the one that binds comes first. Outside metals each face has its own zero, its vacuum level, so a change of binding energy between faces includes that of their potentials, and spectra wouldn't show it as it stands. Members can differ in their site and coverage, and their own records have the known errors."], "members": [{"member": "TiF4", "note": "2p3/2 of Ti in TiF4, bonded to 4 F, and to 2 O of the surface; its own record has a doubt; its sort is unchecked against measurements. Its energy was slow to settle, probably as electrons drifted into a level that the hole pulls down, so every functional's value may include some or all of that transfer. Its values, but for PBEsol's, are from a second start, which stops sooner, with less transfer of electrons, and where a transfer is real the first may be the better.", "HSE06": 466.26, "PBEsol": 465.39}, {"member": "TiBr4", "note": "2p3/2 of Ti in TiBr4, bonded to 4 Br, and to O of the surface; its sort is unchecked against measurements", "r²SCAN": 463.54, "HSE06": 463.52, "PBEsol": 463.11}, {"member": "TiI4", "note": "", "r²SCAN": 462.66, "HSE06": 462.61, "PBEsol": 462.3}, {"member": "Ti(OEt)4", "note": "2p3/2 of Ti in Ti(OEt)4, bonded to 4 O, and to O of the surface; its sort is unchecked against measurements", "r²SCAN": 462.6, "HSE06": 462.78, "PBEsol": 462.24}]}, {"quantity": "shift of the named atom's line from the free molecule's, in eV", "methods_and_checks": ["Plane-wave PAW DFT in VASP 6.6.1, as the difference of total energies with and without a core hole, corrected on a surface for the hole's periodic images. Each functional takes the same structure, which r²SCAN+rVV10 in our DFT code relaxed, mostly from a learned potential's proposal. Each element's binding energies are tied to one measured line, so the functionals' agreement on their size shows little, and it's their changes between members that test them. The runs have a frozen core, and on our test molecules r²SCAN's 2p shifts of Al, Si, P and S were on average 6 to 7% larger than all-electron PySCF's, by up to 0.6 eV, and some metals' were off by as large a share or more. A small shift whose initial- and final-state parts nearly cancel can be off by a larger one. A member with unlike atoms of an element gives the sort that its note names. Unless the quantity names an element, that atom can be of another element from one member to the next, as the one that binds comes first. Outside metals each face has its own zero, its vacuum level, so a change of binding energy between faces includes that of their potentials, and spectra wouldn't show it as it stands. Members can differ in their site and coverage, and their own records have the known errors."], "members": [{"member": "TiF4", "note": "2p3/2 of Ti in TiF4, bonded to 4 F, and to 2 O of the surface; counted from free TiF4's Ti bonded to 4 F; its own record has a doubt; its sort is unchecked against measurements. Its energy was slow to settle, probably as electrons drifted into a level that the hole pulls down, so every functional's value may include some or all of that transfer. Its values, but for PBEsol's, are from a second start, which stops sooner, with less transfer of electrons, and where a transfer is real the first may be the better.", "HSE06": -1.38, "PBEsol": -1.55}, {"member": "TiBr4", "note": "2p3/2 of Ti in TiBr4, bonded to 4 Br, and to O of the surface; counted from free TiBr4's Ti bonded to 4 Br; its sort is unchecked against measurements", "r²SCAN": -0.61, "HSE06": -0.57, "PBEsol": -0.65}, {"member": "TiI4", "note": "", "r²SCAN": -0.49, "HSE06": -0.47, "PBEsol": -0.52}, {"member": "Ti(OEt)4", "note": "2p3/2 of Ti in Ti(OEt)4, bonded to 4 O, and to O of the surface; counted from free Ti(OEt)4's Ti bonded to 4 O; its sort is unchecked against measurements", "r²SCAN": 0.15, "HSE06": 0.15, "PBEsol": 0.12}]}, {"quantity": "shift from the substrate's own line, of a surface atom that the species has changed, in eV", "methods_and_checks": ["Plane-wave PAW DFT in VASP 6.6.1, as the difference of total energies with and without a core hole, corrected on a surface for the hole's periodic images. Each functional takes the same structure, which r²SCAN+rVV10 in our DFT code relaxed, mostly from a learned potential's proposal. Each element's binding energies are tied to one measured line, so the functionals' agreement on their size shows little, and it's their changes between members that test them. The runs have a frozen core, and on our test molecules r²SCAN's 2p shifts of Al, Si, P and S were on average 6 to 7% larger than all-electron PySCF's, by up to 0.6 eV, and some metals' were off by as large a share or more. A small shift whose initial- and final-state parts nearly cancel can be off by a larger one. A member with unlike atoms of an element gives the sort that its note names. Unless the quantity names an element, that atom can be of another element from one member to the next, as the one that binds comes first. Outside metals each face has its own zero, its vacuum level, so a change of binding energy between faces includes that of their potentials, and spectra wouldn't show it as it stands. Members can differ in their site and coverage, and their own records have the known errors."], "members": [{"member": "TiF4", "note": "1s of surface O bonded to H and Si, and to Ti of the species; its sort is unchecked against measurements", "r²SCAN": 1.51, "HSE06": 1.55, "PBEsol": 1.45}, {"member": "TiBr4", "note": "1s of surface O bonded to H and Si, and to Ti of the species; its sort is unchecked against measurements", "r²SCAN": 0.94, "HSE06": 0.99, "PBEsol": 0.86}, {"member": "TiI4", "note": "1s of surface O bonded to H and Si, and to Ti of the species; its sort is unchecked against measurements", "r²SCAN": 0.85, "HSE06": 0.9, "PBEsol": 0.77}, {"member": "Ti(OEt)4", "note": "1s of surface O bonded to H and Si, and to Ti of the species; its sort is unchecked against measurements", "r²SCAN": 0.57, "HSE06": 0.61, "PBEsol": 0.51}], "agreement": {"margin": 0.1, "all methods": {"on_each_member's_sign": {"agree": 4, "disagree": 0}, "on_each_pair's_order": {"agree": 5, "disagree": 0, "too_close_to_tell": 1}}, "HSE06 against r²SCAN": {"on_each_member's_sign": {"agree": 4, "disagree": 0}, "on_each_pair's_order": {"agree": 5, "disagree": 0, "too_close_to_tell": 1}, "mean_difference": 0.045, "mean_absolute_difference_as_percent_of_the_mean_size": 4.7, "mean_absolute_difference_in_changes_between_members_as_percent_of_their_mean_size": 1.4}, "PBEsol against r²SCAN": {"on_each_member's_sign": {"agree": 4, "disagree": 0}, "on_each_pair's_order": {"agree": 5, "disagree": 0, "too_close_to_tell": 1}, "mean_difference": -0.07, "mean_absolute_difference_as_percent_of_the_mean_size": 7.2, "mean_absolute_difference_in_changes_between_members_as_percent_of_their_mean_size": 2.7}}}]}